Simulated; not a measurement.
{"title": "Selective deposition: binding and first reactions of MoO₂Br₂ [dibromodioxomolybdenum] on amorphous Si₃N₄ with 4.3 NH₂ and 4.3 NH per nm²", "notation": "A star marks what is bound to the surface.", "series": [{"series": "Selective deposition: MoO₂Br₂ [dibromodioxomolybdenum] on each surface", "what_changes": "the surface"}, {"series": "Selective deposition: each precursor on amorphous Si₃N₄ with 4.3 NH₂ and 4.3 NH per nm²", "what_changes": "the precursor"}], "method": {"slab": "The slab was cut from a glass that learned NEP potentials quenched from the melt, and that r²SCAN+rVV10 relaxed to zero stress. Its lower part is held, and the cut bonds there are capped with H. The learned PET-MAD-S 1.6 annealed both the glass and the slab's top, and r²SCAN+rVV10 then chose among several forms. For this record DFT relaxed all but the 39 held atoms of the slab's 105 (Si₃₁N₄₆H₂₈), in a periodic cell of 10.73 by 10.87 Å at 87° (1.16 nm²) that is 27.5 Å high.", "dft": "Plane-wave PAW DFT, with a cutoff of 540 eV (around which the plane waves fade out), the Γ point alone, Gaussian smearing of 0.01 eV and a dipole correction. Each gas is one molecule in a box, at the same cutoff. Structures were converged on r²SCAN+rVV10's own forces, to 0.03 eV/Å unless a doubt says otherwise, by our optimiser, in which a learned potential only chooses the next point. Each energy is then a single point with a search for lower electronic states, magnetic ones included. The values in HSE06-D3(BJ), optB88-vdW, rev-vdW-DF2 and ωB97M-V are such single points on r²SCAN+rVV10's structures, and not those methods' own minima or saddles. ωB97M-V was run only where r²SCAN+rVV10 gives the slab a gap of over 1.2 eV in all the states concerned.", "search_for_poses": "Poses of the whole molecule were proposed by the learned potential PET-MAD-S 1.6.0 and another learned potential, from 208 starts and by brief heating. DFT relaxed 6 of the lowest. The bound state is the lowest that stayed whole, of those and of the reactions' own starts, and a lower one may exist.", "search_for_reactions": "The sorts of reaction were chosen by rule, from the molecule's groups and the face's sites. Each was searched with the potential PET-MAD (PET-MAD-S 1.6, learned from r²SCAN without spin), with D3(BJ) added, from many docked starts at a few sites of each kind and from the lowest poses, by climbing from half-made bonds and by driving them. A second search with a learned potential proposed further paths. DFT followed the likeliest paths of the likeliest sorts, going by their tops and by how firmly their products are held. A product is its own path's, and a lower one may lie at another site. A saddle has a negative curvature in DFT, and was followed down on both sides. No barrier was searched for between the gas, the bound state and a path's own start, unless its outcome or doubts say so. A lower path, or another reaction altogether, may exist.", "warnings": "The optimiser's points go through the program's interface for dynamics, which can warn of a trajectory's energy whenever the search jumps to an unrelated structure. A real change of electronic state at a given structure shows against its single point, and is then listed as a doubt.", "states": "All of these are r²SCAN+rVV10's, unless a key names another method. An atom's number is its place in the cell, and a bonded neighbour is any atom within about 1.3 times the sum of the covalent radii, which at a saddle can be a mere contact. Energies count from the surface before the step, with any arriving gas far away. An imaginary wavenumber is from DFT's curvature along a direction that the optimiser's model gave, so its size is a lower limit. A slab's gap and edges are those of the whole thin slab at its k-points, surface states and underside included, so they aren't the material's own. Where a molecule has no bound empty level, its LUMO is a state of its box. The dipole is the whole cell's, and is positive where its positive end is on top. Lists of vibrations hold the other atoms still, and so can give a smaller imaginary one. Positions are those of the molecule and the atoms that hold it, with the vacuum along +z."}, "known_errors": ["This method's transition states missed our check against measurements: r²SCAN+rVV10 put 18 of 19, mostly of small molecules on silicon and metals, lower against the gas than experiments do, and was off by 0.38 eV on average (76% of their mean size, or 3.7 decades in a rate at 250 °C), and rev-vdW-DF2 by 0.30 eV (59%). A second check judged r²SCAN+rVV10's mean errors by pass marks that we fixed beforehand. Its measurements are mostly of small molecules, and its desorptions mostly of weakly bound ones, near 200 K. The 55 free-energy barriers to desorption from metals were 22% off, mostly too high, which passes, but is no better than guessing one value for all (rev-vdW-DF2 was 30% off, mostly too low, and misses). Without Au and Ag r²SCAN+rVV10's error is 32%, which would miss. The 31 on bare oxides and graphite were 18% off, which passes (rev-vdW-DF2 was 29% off, and misses). The 20 prefactors of desorption were 1.5 decades off, mostly too high, which only just passes, but is no better than guessing one value for all. The 16 free-energy barriers to a first reaction on metals were 26% off, mostly too low, which misses (rev-vdW-DF2 was 26% off, mostly too low, and misses). The 14 free-energy barriers to a layer's decomposition on metals were 51% off, mostly too high, which misses, and is no better than guessing one value for all (rev-vdW-DF2 was 50% off, and misses). The worst was four times too high, in a perfect layer that left its fragments no free site, and 3 more layers gave no value. The 10 chances that a precursor reacts at a collision were 4.2 decades off, too high in 8, which misses, and is no better than guessing one value for all (rev-vdW-DF2 was 4.0 decades off, too high in 8, and misses). About half of those references are our estimates from the dose that saturates a face, whereas the calculation is for its best site. The 12 chances that H₂ or CH₄ reacts at a collision with a metal were 1.6 decades off, too high in 12, which passes (rev-vdW-DF2 was 1.0 decades off, too high in 10, and passes). The 43 full layers' densities were 27% off, which misses. On metals the outcome was right for 42 of 43 molecules that react on heating, and 18 of 27 that leave whole, which misses. Another 5 of its slowest cases hadn't ended. No rate was checked for a precursor of Mo, Ru or Hf, on a native oxide, or for any precursor on a layer.", "In r²SCAN+rVV10, 39 bound states moved by 0.02 eV on average (1% of the binding), and by 0.2 eV at most. The tops of 34 fastest reactions moved by 0.11 eV (11% of the barrier): four were lower by 0.1 to 0.5 eV, and three were higher, the worst by 0.8 and 1.2 eV. Once a slower reaction's top fell by 0.5 eV, which made it the fastest. Both searches share their potentials and their rules for sites, so they can miss the same path.", "Outside the rates, energies are electronic ones, extrapolated to no smearing, with no zero-point, thermal or entropy terms and no spin–orbit coupling. They hold for this slab and coverage, and the slab's size wasn't varied for this case.", "The face is one ideal slab, without steps, defects or impurities other than any that its description names, and it carries one such molecule in each cell.", "These are calculated steps on ideal slabs, and no forecast of whether or where a film grows, even where the methods agree. A rule that we built on such steps called 22 of 50 published cases of selective deposition rightly (44%), where always saying “no selectivity” gets 25.", "The Si₃N₄ slab isn't in its lowest form. The values here count from the slab as it was prepared, unless they say otherwise."], "doubts": ["This is one patch of 1.2 nm² of one glass, whose sites differ from each other and from other patches'. Its top has tetrahedra that share an edge, which may be unusually reactive."], "binding": {"value": {"quantity": "adsorption energy, which is negative where it binds. With its sign turned it's the barrier to desorption, if none lies in the way of adsorption", "eV": {"r²SCAN+rVV10": -1.52, "HSE06-D3(BJ)": -1.79, "optB88-vdW": -1.52, "rev-vdW-DF2": -1.35}, "agreement": "The slab's 4 methods with dispersion agree on the sign, and span 0.44 eV, or 29% of r²SCAN+rVV10's value."}, "relaxed_poses_above_the_lowest_in_r²SCAN+rVV10_eV": "0.00 (it reacted), 0.00, 0.00, 0.01 (it reacted), 0.12 (it reacted), 0.17. These are the relaxations' own energies, before any search for a lower magnetic state.", "held_by": "1 bond between its Mo and the face's N and 2 hydrogen bonds between its O and the face's H", "shortest_distances_Å": {"its Mo to the face's N": 2.26, "its O to the face's H": 2.25}, "its_most_stretched_bond": "Mo–Br, by 6%", "states": {"the surface alone": {"bonded_neighbours_Å": {"N97": "H98 1.01, H99 1.01, Si63 1.72", "H99": "N97 1.01"}, "bader_charges_e": {"N97": -1.57, "H99": 0.38}, "gap_eV": {"r²SCAN+rVV10": 3.77, "HSE06-D3(BJ)": 4.4}, "band_edges_from_the_vacuum_eV": {"r²SCAN+rVV10": {"highest_filled": -4.53, "lowest_empty": -0.76}, "HSE06-D3(BJ)": {"highest_filled": -5.15, "lowest_empty": -0.75}}, "dipole_e_Å": 0.48}, "the free molecule": {"bonded_neighbours_Å": {"Mo106": "O108 1.68, O107 1.68, Br109 2.39, Br110 2.39"}, "bader_charges_e": {"Mo106": 2.33}, "homo_lumo_gap_eV": {"r²SCAN+rVV10": 3.8, "HSE06-D3(BJ)": 4.56}}, "the bound molecule": {"bonded_neighbours_Å": {"N97": "H99 1.02, H98 1.02, Si63 1.83, Mo106 2.26", "H99": "N97 1.02", "Mo106": "O107 1.69, O108 1.69, N97 2.26, Br109 2.46, Br110 2.53"}, "bader_charges_e": {"N97": -1.47, "H99": 0.4, "Mo106": 2.41, "sum over the atoms from the gas": -0.24}, "gap_eV": {"r²SCAN+rVV10": 0.92, "HSE06-D3(BJ)": 1.89}, "dipole_e_Å": -0.19}}, "vibrations": {"method": "r²SCAN+rVV10, harmonic, with imaginary wavenumbers written as negative", "moving_atoms": "H2Br2MoNO2", "zero_point_energy_less_the_reactants_eV": 0.06, "wavenumbers_per_cm": [3464, 3388, 1532, 1057, 1039, 994, 959, 597, 567, 442, 363, 278, 247, 237, 202, 176, 139, 111, 82, 69, 66, 37, 25, 23]}, "positions_Å": "Si63 1.47 4.23 12.32; N97 1.50 5.01 13.98; H98 1.13 5.96 13.89; H99 0.84 4.52 14.58; Mo106 3.32 5.15 15.31; O107 4.22 5.73 14.00; O108 3.38 3.46 15.34; Br109 4.94 5.69 17.09; Br110 1.60 6.46 16.62"}, "reactions": [{"sort": "exchange of its Br with the face's N–H", "equation": "N–H* + MoO₂Br₂ → N–MoO₂Br* + HBr (path 1 of 2)", "reacting_bonds": {"where_the_path's_search_began": "at an NH₂ bonded to one Si, with the proton brought to an NH₂ bonded to one Si", "bonds_to_form": ["Mo106–N103"], "bonds_to_break": ["N103–H104", "Mo106–Br110"], "pairs_that_the_search_drew_together": ["H104–Br110", "H104–N91"]}, "outcome": "Two saddles were found on the path.", "doubts": ["Some of these results are doubtful; see the notes after them."], "values": [{"quantity": "barrier, from the bound molecule to the highest saddle", "eV": {"r²SCAN+rVV10": 0.7, "HSE06-D3(BJ)": 0.6, "optB88-vdW": 0.62, "rev-vdW-DF2": 0.6}, "agreement": "The slab's 4 methods with dispersion span 0.10 eV, or 14% of r²SCAN+rVV10's value."}, {"quantity": "energy of the highest saddle, from the reactants apart", "eV": {"r²SCAN+rVV10": -0.82, "HSE06-D3(BJ)": -1.19, "optB88-vdW": -0.9, "rev-vdW-DF2": -0.74, "ωB97M-V": -0.96}, "agreement": "The slab's 5 methods with dispersion agree on the sign, and span 0.45 eV, or 55% of r²SCAN+rVV10's value."}, {"quantity": "reaction energy with all the products on the surface, from the reactants apart", "eV": {"r²SCAN+rVV10": -1.47, "HSE06-D3(BJ)": -1.87, "optB88-vdW": -1.47, "rev-vdW-DF2": -1.33, "ωB97M-V": -1.55}, "agreement": "The slab's 5 methods with dispersion agree on the sign, and span 0.54 eV, or 37% of r²SCAN+rVV10's value."}, {"quantity": "reaction energy with the by-product in the gas, from the reactants apart", "eV": {"r²SCAN+rVV10": -0.35, "HSE06-D3(BJ)": -0.64, "optB88-vdW": -0.39, "rev-vdW-DF2": -0.3, "ωB97M-V": -0.5}, "agreement": "The slab's 5 methods with dispersion agree on the sign, and span 0.34 eV, or 97% of r²SCAN+rVV10's value."}, {"quantity": "desorption energy of the by-product, which includes the surface's relaxation afterwards, with no barrier searched for", "eV": {"r²SCAN+rVV10": 1.13, "HSE06-D3(BJ)": 1.24, "optB88-vdW": 1.08, "rev-vdW-DF2": 1.03, "ωB97M-V": 1.05}, "agreement": "The slab's 5 methods with dispersion agree on the sign, and span 0.21 eV, or 19% of r²SCAN+rVV10's value."}], "notes": ["Where two minima follow each other on the path, the saddle between them wasn't located. They can differ in conformation or in bonding."], "states": [{"state": "the path's start", "is": "a minimum", "energy_eV": -1.3, "lengths_Å": {"Mo106–N103": 2.24, "N103–H104": 1.02, "Mo106–Br110": 2.58, "H104–Br110": 2.77, "H104–N91": 3.08}, "bonded_neighbours_Å": {"N91": "H92 1.01, H93 1.01, Si61 1.74", "N103": "H104 1.02, H105 1.02, Si71 1.80, Mo106 2.24", "H104": "N103 1.02", "Mo106": "O107 1.67, O108 1.71, N103 2.24, Br109 2.48, Br110 2.58", "Br110": "Mo106 2.58"}, "bader_charges_e": {"N91": -1.56, "N103": -1.51, "H104": 0.43, "Mo106": 2.43, "Br110": -0.59, "sum over the atoms from the gas": -0.26}, "gap_eV": {"r²SCAN+rVV10": 1.61, "HSE06-D3(BJ)": 2.59}, "dipole_e_Å": -0.47}, {"state": "saddle 1", "is": "a saddle", "energy_eV": -0.91, "lengths_Å": {"Mo106–N103": 2.16, "N103–H104": 1.04, "Mo106–Br110": 3.46, "H104–Br110": 2.14, "H104–N91": 2.79}, "angles_deg": {"H104–N103–Mo106": 100, "Br110–Mo106–N103": 61}, "imaginary_wavenumber_per_cm": 48, "bonded_neighbours_Å": {"N91": "H93 1.01, H92 1.02, Si61 1.73", "N103": "H105 1.02, H104 1.04, Si71 1.78, Mo106 2.16", "H104": "N103 1.04", "Mo106": "O107 1.68, O108 1.69, N103 2.16, N70 2.46, Br109 2.44", "Br110": "none"}, "bader_charges_e": {"N91": -1.58, "N103": -1.58, "H104": 0.47, "Mo106": 2.45, "Br110": -0.73}, "gap_eV": {"r²SCAN+rVV10": 1.81, "HSE06-D3(BJ)": 2.75}, "dipole_e_Å": -0.71, "other_bonds_since_the_reactants": "N70–Mo106 formed"}, {"state": "intermediate 1", "is": "a minimum", "energy_eV": -1.04, "lengths_Å": {"Mo106–N103": 2.16, "N103–H104": 1.07, "Mo106–Br110": 4.29, "H104–Br110": 2.13, "H104–N91": 2.94}, "other_bonds_since_the_reactants": "N70–Mo106 formed"}, {"state": "intermediate 2", "is": "a minimum", "energy_eV": -1.1, "lengths_Å": {"Mo106–N103": 2.16, "N103–H104": 1.08, "Mo106–Br110": 4.39, "H104–Br110": 2.1, "H104–N91": 2.95}, "other_bonds_since_the_reactants": "N70–Mo106 formed"}, {"state": "saddle 2", "is": "a saddle", "energy_eV": -0.82, "lengths_Å": {"Mo106–N103": 2.0, "N103–H104": 2.17, "Mo106–Br110": 4.52, "H104–Br110": 1.45, "H104–N91": 3.5}, "angles_deg": {"H104–N103–Mo106": 104, "Br110–Mo106–N103": 47}, "imaginary_wavenumber_per_cm": 102, "bonded_neighbours_Å": {"N91": "H92 1.01, H93 1.02, Si61 1.73", "N103": "H105 1.01, Si71 1.71, Mo106 2.00", "H104": "Br110 1.45", "Mo106": "O107 1.69, O108 1.70, N103 2.00, N70 2.39, Br109 2.48", "Br110": "H104 1.45"}, "bader_charges_e": {"N91": -1.58, "N103": -1.64, "H104": 0.21, "Mo106": 2.48, "Br110": -0.23}, "gap_eV": {"r²SCAN+rVV10": 2.19, "HSE06-D3(BJ)": 3.22}, "dipole_e_Å": -0.41, "other_bonds_since_the_reactants": "N70–Mo106 formed"}, {"state": "the path's end", "is": "a minimum", "energy_eV": -1.47, "lengths_Å": {"Mo106–N103": 1.96, "N103–H104": 3.11, "Mo106–Br110": 4.48, "H104–Br110": 2.19, "H104–N91": 4.81}, "bonded_neighbours_Å": {"N91": "H93 1.02, H92 1.02, Si61 1.73", "N103": "H105 1.01, Si71 1.70, Mo106 1.96", "H104": "N72 1.06", "Mo106": "O107 1.68, O108 1.70, N103 1.96, N70 2.53, Br109 2.48", "Br110": "none"}, "bader_charges_e": {"N91": -1.59, "N103": -1.65, "H104": 0.47, "Mo106": 2.47, "Br110": -0.76}, "gap_eV": {"r²SCAN+rVV10": 2.51, "HSE06-D3(BJ)": 3.37}, "dipole_e_Å": -0.95, "other_bonds_since_the_reactants": "N70–Mo106 and N72–H104 formed"}, {"state": "the surface after the step", "is": "a minimum", "lengths_Å": {"Mo106–N103": 1.98}, "bonded_neighbours_Å": {"N91": "H92 1.01, H93 1.02, Si61 1.74", "N103": "H105 1.01, Si71 1.71, Mo106 1.98", "Mo106": "O107 1.69, O108 1.70, N103 1.98, N70 2.41, Br109 2.49"}, "bader_charges_e": {"N91": -1.57, "N103": -1.63, "Mo106": 2.48}, "gap_eV": {"r²SCAN+rVV10": 2.27, "HSE06-D3(BJ)": 3.29}, "band_edges_from_the_vacuum_eV": {"r²SCAN+rVV10": {"highest_filled": -5.82, "lowest_empty": -3.56}, "HSE06-D3(BJ)": {"highest_filled": -6.47, "lowest_empty": -3.17}}, "dipole_e_Å": -0.33, "other_bonds_since_the_reactants": "N70–Mo106 formed"}, {"state": "the leaving gas", "is": "a molecule of HBr", "lengths_Å": {"H104–Br110": 1.42}, "bonded_neighbours_Å": {"H104": "Br110 1.42", "Br110": "H104 1.42"}, "bader_charges_e": {"H104": 0.13, "Br110": -0.13}, "homo_lumo_gap_eV": {"r²SCAN+rVV10": 6.8, "HSE06-D3(BJ)": 7.32}}], "vibrations_at_its_top": {"method": "r²SCAN+rVV10, harmonic, with imaginary wavenumbers written as negative", "moving_atoms": "H3Br2MoN2O2Si", "zero_point_energy_less_the_reactants_eV": -0.11, "wavenumbers_per_cm": [3564, 3407, 2325, 1182, 1024, 997, 963, 863, 787, 712, 670, 619, 611, 592, 537, 481, 443, 362, 340, 315, 241, 208, 178, 157, 131, 104, 82, 61, 51, 42, 38, 34, -91]}, "positions_Å": {"saddle 2": "Si61 9.43 2.78 12.28; N70 13.10 -0.04 13.33; Si71 11.97 1.39 13.18; N91 9.11 3.19 13.93; H92 8.82 2.44 14.55; H93 9.89 3.69 14.35; N103 11.74 1.39 14.87; H104 10.04 0.12 15.35; H105 11.30 2.11 15.42; Mo106 13.30 0.42 15.67; O107 12.79 0.69 17.26; O108 14.73 1.30 15.44; Br109 13.87 -2.00 15.80; Br110 8.83 -0.06 16.12", "the surface after the step": "Si61 9.43 2.78 12.27; N70 13.10 -0.04 13.33; Si71 11.98 1.40 13.19; N91 9.11 3.19 13.93; H92 8.83 2.43 14.54; H93 9.89 3.70 14.34; N103 11.79 1.43 14.88; H105 11.27 2.09 15.44; Mo106 13.29 0.44 15.69; O107 12.82 0.73 17.28; O108 14.75 1.28 15.44; Br109 13.82 -1.99 15.83"}, "notes_on_the_results": {"doubts": ["At its path's end the HBr has given its proton to another atom, so its desorption energy includes its forming again.", "By the path's end, N72–H104 formed too. The energies include that."]}}, {"sort": "exchange of its Br with the face's N–H", "equation": "N–H* + MoO₂Br₂ → N–MoO₂Br* + HBr (path 2 of 2)", "reacting_bonds": {"where_the_path's_search_began": "at an NH₂ bonded to one Si, with the proton brought to an NH₂ bonded to one Si", "bonds_to_form": ["Mo106–N97"], "bonds_to_break": ["N97–H99", "Mo106–Br110"], "pairs_that_the_search_drew_together": ["H99–Br110", "H99–N103"]}, "outcome": "Two saddles were found on the path. The product has a lower form, which a learned potential found and DFT relaxed, and the way to it wasn't calculated.", "values": [{"quantity": "barrier, from the bound molecule to the highest saddle", "eV": {"r²SCAN+rVV10": 0.52, "HSE06-D3(BJ)": 0.52, "optB88-vdW": 0.54, "rev-vdW-DF2": 0.49}, "agreement": "The slab's 4 methods with dispersion span 0.05 eV, or 10% of r²SCAN+rVV10's value."}, {"quantity": "energy of the highest saddle, from the reactants apart", "eV": {"HSE06-D3(BJ)": -1.28, "optB88-vdW": -0.99, "rev-vdW-DF2": -0.85}}, {"quantity": "reaction energy with all the products on the surface, from the reactants apart", "eV": {"r²SCAN+rVV10": -1.47, "HSE06-D3(BJ)": -1.82, "optB88-vdW": -1.48, "rev-vdW-DF2": -1.33}, "agreement": "The slab's 4 methods with dispersion agree on the sign, and span 0.49 eV, or 33% of r²SCAN+rVV10's value."}, {"quantity": "reaction energy with the by-product in the gas, from the reactants apart", "eV": {"r²SCAN+rVV10": -0.06, "HSE06-D3(BJ)": -0.35, "optB88-vdW": -0.14, "rev-vdW-DF2": -0.02}, "agreement": "The slab's 4 methods with dispersion agree on the sign, and span 0.33 eV, about a value near zero."}, {"quantity": "the same, with the product in its settled form", "eV": {"r²SCAN+rVV10": -0.19, "HSE06-D3(BJ)": -0.42, "optB88-vdW": -0.23, "rev-vdW-DF2": -0.14}, "agreement": "The slab's 4 methods with dispersion agree on the sign, and span 0.28 eV, or 147% of r²SCAN+rVV10's value."}, {"quantity": "desorption energy of the by-product, which includes the surface's relaxation afterwards, with no barrier searched for", "eV": {"r²SCAN+rVV10": 1.41, "HSE06-D3(BJ)": 1.48, "optB88-vdW": 1.34, "rev-vdW-DF2": 1.31}, "agreement": "The slab's 4 methods with dispersion agree on the sign, and span 0.17 eV, or 12% of r²SCAN+rVV10's value."}], "notes": ["Where two minima follow each other on the path, the saddle between them wasn't located. They can differ in conformation or in bonding."], "states": [{"state": "saddle 1", "is": "a saddle", "lengths_Å": {"Mo106–N97": 2.14, "N97–H99": 1.38, "Mo106–Br110": 2.59, "H99–Br110": 3.55, "H99–N103": 1.28}, "angles_deg": {"H99–N97–Mo106": 100, "Br110–Mo106–N97": 77}, "imaginary_wavenumber_per_cm": 1088, "bonded_neighbours_Å": {"N97": "H98 1.02, Si63 1.78, Mo106 2.14", "H99": "N103 1.28", "N103": "H105 1.01, H104 1.02, H99 1.28, Si71 1.80", "Mo106": "O107 1.69, O108 1.70, N97 2.14, Br109 2.49, Br110 2.59", "Br110": "Mo106 2.59"}, "bader_charges_e": {"N97": -1.63, "H99": 0.5, "N103": -1.46, "Mo106": 2.43, "Br110": -0.58}, "gap_eV": {"r²SCAN+rVV10": 1.46, "HSE06-D3(BJ)": 2.44}, "dipole_e_Å": -0.35}, {"state": "the path's end", "is": "a minimum", "energy_eV": -1.47, "lengths_Å": {"Mo106–N97": 1.89, "N97–H99": 3.25, "Mo106–Br110": 3.98, "H99–Br110": 3.82, "H99–N103": 1.08}, "bonded_neighbours_Å": {"N97": "H98 1.06, Si63 1.75, Mo106 1.89", "H99": "N103 1.08", "N103": "H105 1.02, H104 1.03, H99 1.08, Si71 1.83", "Mo106": "O107 1.70, O108 1.71, N97 1.89, Br109 2.41", "Br110": "none"}, "bader_charges_e": {"N97": -1.62, "H99": 0.51, "N103": -1.45, "Mo106": 2.45, "Br110": -0.74}, "gap_eV": {"r²SCAN+rVV10": 1.86, "HSE06-D3(BJ)": 2.81}, "dipole_e_Å": -0.51}, {"state": "the surface after the step", "is": "a minimum", "lengths_Å": {"Mo106–N97": 1.91}, "bonded_neighbours_Å": {"N97": "H98 1.03, Si63 1.80, Mo106 1.91", "N103": "H105 1.01, H104 1.02, Si71 1.74", "Mo106": "O108 1.69, O107 1.70, N97 1.91, Br109 2.43"}, "bader_charges_e": {"N97": -1.53, "N103": -1.54, "Mo106": 2.43}, "gap_eV": {"r²SCAN+rVV10": 1.7, "HSE06-D3(BJ)": 2.65}, "band_edges_from_the_vacuum_eV": {"r²SCAN+rVV10": {"highest_filled": -5.18, "lowest_empty": -3.48}, "HSE06-D3(BJ)": {"highest_filled": -5.79, "lowest_empty": -3.15}}, "dipole_e_Å": 0.04}, {"state": "the settled product", "bonded_neighbours_Å": {"N97": "H98 1.02, Si63 1.76, Mo106 1.93", "N103": "H105 1.01, H104 1.02, Si71 1.75", "Mo106": "O107 1.69, O108 1.70, N97 1.93, Br109 2.48"}, "bader_charges_e": {"N97": -1.6, "N103": -1.55, "Mo106": 2.47}, "gap_eV": {"r²SCAN+rVV10": 2.18, "HSE06-D3(BJ)": 3.2}, "dipole_e_Å": -0.28}], "notes_on_the_results": {"doubts": ["At its path's end the HBr has given its proton to another atom, so its desorption energy includes its forming again."]}}, {"sort": "a reaction in which the face's Si–N bond parts", "equation": "MoO₂Br₂ → MoO₂Br₂*, with new covalent bonds", "reacting_bonds": {"where_the_path's_search_began": "as in a pose that reacted while it was relaxed", "bonds_to_form": ["O108–Si59"], "bonds_to_break": ["Si59–N72"], "pairs_that_the_search_drew_together": ["Mo106–N72"]}, "outcome": "Two saddles were found on the path. The product has a lower form, which a learned potential found and DFT relaxed, and the way to it wasn't calculated. The reaction energy is that form's.", "values": [{"quantity": "barrier, from the bound molecule to the highest saddle", "eV": {"r²SCAN+rVV10": 1.25, "HSE06-D3(BJ)": 1.37, "optB88-vdW": 1.24, "rev-vdW-DF2": 1.19}, "agreement": "The slab's 4 methods with dispersion span 0.18 eV, or 14% of r²SCAN+rVV10's value."}, {"quantity": "energy of the highest saddle, from the reactants apart", "eV": {"r²SCAN+rVV10": -0.27, "HSE06-D3(BJ)": -0.43, "optB88-vdW": -0.28, "rev-vdW-DF2": -0.16}, "agreement": "The slab's 4 methods with dispersion agree on the sign, and span 0.27 eV, or 100% of r²SCAN+rVV10's value."}, {"quantity": "reaction energy with all the products on the surface, from the reactants apart", "eV": {"r²SCAN+rVV10": -1.52, "HSE06-D3(BJ)": -1.63, "optB88-vdW": -1.48, "rev-vdW-DF2": -1.27}, "agreement": "The slab's 4 methods with dispersion agree on the sign, and span 0.36 eV, or 24% of r²SCAN+rVV10's value."}], "notes": ["Where two minima follow each other on the path, the saddle between them wasn't located. They can differ in conformation or in bonding."], "states": [{"state": "saddle 2", "is": "a saddle", "energy_eV": -0.27, "lengths_Å": {"O108–Si59": 1.88, "Si59–N72": 2.11, "Mo106–N72": 2.07}, "angles_deg": {"N72–Si59–O108": 71}, "imaginary_wavenumber_per_cm": 122, "bonded_neighbours_Å": {"Si59": "N49 1.72, N55 1.74, N50 1.75, N72 2.11, O108 1.88", "N72": "H90 1.02, Si69 1.74, Si59 2.11, Mo106 2.07", "Mo106": "O107 1.68, O108 1.81, N72 2.07, Br110 2.44, Br109 2.47", "O108": "Mo106 1.81, Si59 1.88"}, "bader_charges_e": {"Si59": 3.19, "N72": -1.74, "Mo106": 2.4, "O108": -1.16, "sum over the atoms from the gas": -0.44}, "gap_eV": {"r²SCAN+rVV10": 0.24}, "dipole_e_Å": -0.01}, {"state": "the settled product", "bonded_neighbours_Å": {"Si59": "O108 1.67, N55 1.69, N50 1.70, N49 1.70", "N72": "H90 1.02, Si69 1.75, Mo106 1.95", "Mo106": "O107 1.67, O108 1.85, N72 1.95, Br109 2.50, Br110 2.55", "O108": "Si59 1.67, Mo106 1.85"}, "bader_charges_e": {"Si59": 3.24, "N72": -1.54, "Mo106": 2.47, "O108": -1.31}, "gap_eV": {"r²SCAN+rVV10": 0.89, "HSE06-D3(BJ)": 1.69}, "dipole_e_Å": -0.42}]}], "other_sorts_that_were_searched": [{"sort": "addition of the face's N–H to its oxo ligand", "equation": "N–H* + MoO₂Br₂ → N–MoOBr₂(OH)*", "outcome": "DFT followed it, but its top, its product or its rate was unsound, so its values are left out. As calculated it wasn't clearly faster than those that are given, though it might be."}], "rates": {"about": "Rates are by transition-state theory, from each named method's energies on r²SCAN+rVV10's structures, with a value for each temperature. The spread is the range of the methods' logarithms. rev-vdW-DF2 and optB88-vdW are close kin, so their agreement shows little. Gases are ideal, with their translation, rigid rotation, symmetry number and spin. Calculated vibrations are r²SCAN+rVV10's harmonic ones, of the whole molecule and of the surface's light atoms that it engages. A small imaginary one counts as real, and any under 50 cm⁻¹ is raised to that. Estimated vibrations come from a rule of ours, which turns a gas's rigid motions into soft vibrations and is fitted to calculated ones, so their prefactors are only typical ones. On 919 calculated states, most of them outside that fit, it misses the free energy's thermal part by 12% on average (about 13-fold in a rate at 280 °C), and by far more with bulky ligands, so it's shifted to match a like calculated state where there is one. Every site is taken to cover 0.2 nm², to match the calculated one, to ignore its neighbours and to trap each molecule that strikes it while it's empty. Desorption follows from that by detailed balance. “At once” marks a constant over kT/h, about 10¹³ s⁻¹, where this theory fails and no spread is given. A reaction's rate is how fast an unreacted site is converted for good, if that were its only reaction. A product can fall back until its by-product leaves, or until a further step uses it up, which is assumed to take a second. Only the time that a site spends unreacted is counted, so a rate can exceed that step's. The rate includes the wait for a molecule, so it can't exceed the collisions, and methods that all reach that limit may still differ on the barrier. Tunnelling, other conformers and a weakly bound molecule's free gliding are left out, so the spread isn't the whole error. These are single steps on an ideal face, and not rates of growth.", "celsius": [150, 250, 350, 450], "gas_pressure_Pa": 10, "log10_collisions_with_a_site_per_second": [4.2, 4.1, 4.1, 4.1], "the_whole_molecule": {"vibrations": "calculated", "entropy_of_adsorption_J_per_mol_K_at_250_C_and_1_bar": -194, "desorption": {"log10_prefactor_per_second_at_250_C": 18.0, "arrhenius_activation_energy_eV_at_250_C": {"r²SCAN+rVV10": 1.39, "rev-vdW-DF2": 1.22, "optB88-vdW": 1.4, "HSE06-D3(BJ)": 1.67}, "log10_rate_constant_per_second": {"r²SCAN+rVV10": [1.4, 4.6, 6.8, 8.3], "rev-vdW-DF2": [3.5, 6.3, 8.2, 9.5], "optB88-vdW": [1.4, 4.6, 6.7, 8.2], "HSE06-D3(BJ)": [-1.9, 2.0, 4.5, 6.4], "spread": [5.4, 4.3, 3.7, 3.1]}}, "log10_share_of_sites_taken_if_it_did_not_react": {"r²SCAN+rVV10": [0.0, -0.6, -2.7, -4.2], "rev-vdW-DF2": [-0.1, -2.2, -4.1, -5.4], "optB88-vdW": [0.0, -0.6, -2.6, -4.2], "HSE06-D3(BJ)": [0.0, 0.0, -0.6, -2.3], "spread": [0.1, 2.2, 3.5, 3.1]}}, "reactions": [{"equation": "N–H* + MoO₂Br₂ → N–MoO₂Br* + HBr (path 1 of 2)", "vibrations": "calculated", "over_its_transition_state_from_the_bound_molecule": {"log10_prefactor_per_second_at_250_C": 13.7, "arrhenius_activation_energy_eV_at_250_C": {"r²SCAN+rVV10": 0.58, "rev-vdW-DF2": 0.48, "optB88-vdW": 0.5, "HSE06-D3(BJ)": 0.48}, "log10_rate_constant_per_second": {"r²SCAN+rVV10": [6.8, 8.1, 9.0, 9.7], "rev-vdW-DF2": [8.0, 9.1, 9.8, 10.4], "optB88-vdW": [7.8, 8.9, 9.7, 10.2], "HSE06-D3(BJ)": [8.0, 9.1, 9.8, 10.4], "spread": [1.2, 0.8, 0.7]}}, "log10_reverse_rate_constant_per_second": {"r²SCAN+rVV10": [6.7, 8.0, 8.9, 9.5], "rev-vdW-DF2": [7.5, 8.7, 9.4, 10.0], "optB88-vdW": [7.7, 8.8, 9.6, 10.1], "HSE06-D3(BJ)": [6.4, 7.7, 8.6, 9.3], "ωB97M-V": [7.5, 8.6, 9.4, 9.9], "spread": [1.3, 1.1, 0.8]}, "desorption_of_its_by_product": {"log10_prefactor_per_second_at_250_C": 15.6, "arrhenius_activation_energy_eV_at_250_C": {"r²SCAN+rVV10": 0.96, "rev-vdW-DF2": 0.86, "optB88-vdW": 0.91, "HSE06-D3(BJ)": 1.07, "ωB97M-V": 0.88}, "log10_rate_constant_per_second": {"r²SCAN+rVV10": [4.2, 6.3, 7.8, 8.9], "rev-vdW-DF2": [5.3, 7.3, 8.6, 9.6], "optB88-vdW": [4.7, 6.8, 8.2, 9.2], "HSE06-D3(BJ)": [2.8, 5.3, 6.9, 8.1], "ωB97M-V": [5.1, 7.1, 8.4, 9.4], "spread": [2.5, 2.0, 1.7, 1.5]}}, "log10_chance_that_a_colliding_molecule_reacts_before_it_leaves": {"r²SCAN+rVV10": [0.0, 0.0, 0.0, -0.1], "rev-vdW-DF2": [0.0, 0.0, -0.1, -0.2], "optB88-vdW": [0.0, 0.0, 0.0, 0.0], "HSE06-D3(BJ)": [0.0, 0.0, 0.0, 0.0], "spread": [0.0, 0.0, 0.1, 0.2]}, "log10_rate_per_site_per_second_if_it_were_the_only_reaction": {"r²SCAN+rVV10": [3.9, 4.1, 4.1, 4.0], "rev-vdW-DF2": [4.2, 4.1, 4.0, 3.9], "optB88-vdW": [4.1, 4.1, 4.1, 4.0], "HSE06-D3(BJ)": [4.0, 4.1, 4.1, 4.1], "spread": [0.3, 0.0, 0.1, 0.2]}}, {"equation": "N–H* + MoO₂Br₂ → N–MoO₂Br* + HBr (path 2 of 2)", "vibrations": "calculated and estimated", "over_its_transition_state_from_the_bound_molecule": {"log10_prefactor_per_second_at_250_C": 12.1, "log10_rate_constant_per_second": {"r²SCAN+rVV10": [7.1, 8.1, 8.7, 9.2], "rev-vdW-DF2": [7.5, 8.3, 8.9, 9.4], "optB88-vdW": [6.9, 7.9, 8.6, 9.0], "HSE06-D3(BJ)": [7.1, 8.1, 8.7, 9.2], "spread": [0.6, 0.4, 0.3, 0.4]}}, "log10_rate_per_site_per_second_if_it_were_the_only_reaction": {"r²SCAN+rVV10": [0.9, 3.1, 3.0, 2.8], "rev-vdW-DF2": [2.4, 2.9, 2.7, 2.5], "optB88-vdW": [1.7, 3.7, 3.5, 3.3], "HSE06-D3(BJ)": [1.3, 3.7, 4.1, 4.0], "spread": [1.5, 0.8, 1.4, 1.5]}}, {"equation": "MoO₂Br₂ → MoO₂Br₂*, with new covalent bonds", "note": "By r²SCAN+rVV10 at 250 °C its product mostly falls back, so its rate rests on the assumed further step, and would be higher if that is quicker.", "vibrations": "calculated and estimated", "over_its_transition_state_from_the_bound_molecule": {"log10_prefactor_per_second_at_250_C": 13.7, "log10_rate_constant_per_second": {"r²SCAN+rVV10": [-0.3, 2.4, 4.2, 5.5], "rev-vdW-DF2": [0.4, 2.9, 4.7, 5.9], "optB88-vdW": [-0.3, 2.4, 4.2, 5.5], "HSE06-D3(BJ)": [-1.7, 1.2, 3.2, 4.7], "spread": [2.1, 1.7, 1.5, 1.2]}}, "log10_rate_per_site_per_second_if_it_were_the_only_reaction": {"r²SCAN+rVV10": [-0.3, -1.1, -2.8], "rev-vdW-DF2": [0.2, -1.2, -3.2, -4.6], "optB88-vdW": [-0.3, 0.7, -1.5, -3.1], "HSE06-D3(BJ)": [-1.7, 0.1, -0.3, -2.0]}}]}, "run_times": ["placing of the adsorbate's starts, by geometry alone: 2 s on 4 vCPUs (AMD EPYC).", "relaxations with a learned potential, and not DFT, 2 runs (110 atoms): 2 to 41 s each on one shared H100.", "anneals by molecular dynamics, and relaxations with a learned potential, and not DFT, 5 runs (108 to 110 atoms): 28 to 55 s each on one shared H100.", "search for poses with the learned potential PET-MAD-S 1.6.0 and D3 (110 atoms): 1,342 s on 16 vCPUs (AMD EPYC).", "r²SCAN+rVV10 relaxation, with the learned potential PET-MAD choosing the steps, 17 runs (105 to 110 atoms): 30 to 124 s each on 16 vCPUs (AMD EPYC, Intel Xeon).", "r²SCAN+rVV10 single point, with a search for lower electronic states, 34 runs (105 to 110 atoms): 32 to 153 s each on 16 vCPUs (AMD EPYC, Intel Xeon).", "r²SCAN+rVV10 relaxation of a molecule in the DFT code, with the learned potential PET-MAD choosing the steps, 3 runs (2 to 5 atoms): 19 to 30 s each on 8 vCPUs (AMD EPYC, Intel Xeon).", "r²SCAN+rVV10 single point of a molecule in the DFT code, with a search for lower electronic states, 3 runs (2 to 5 atoms): 24 to 58 s each on 8 vCPUs (Intel Xeon).", "search for the step's paths with the learned potential PET-MAD and D3(BJ), 2 runs (110 atoms): 6,630 to 9,009 s each on 16 vCPUs (AMD EPYC).", "first guesses at the step's saddles with the learned potential PET-MAD and D3(BJ), 2 runs (110 atoms): 607 to 866 s each on 16 vCPUs (AMD EPYC).", "searches for saddles and their ends with a learned potential, and not DFT, 6 runs (110 atoms): 28 to 233 s each on one shared H100.", "turning groups about their bonds, with no energies, 2 runs: 3 s each on 4 vCPUs (AMD EPYC).", "checks of the proposed structures with the learned potential PET-MAD and D3(BJ), 2 runs (110 atoms): 227 to 358 s each on 8 vCPUs (Intel Xeon).", "r²SCAN+rVV10 search for saddles and their ends in the DFT code, with the learned potential PET-MAD choosing the steps, 4 runs (110 atoms): 574 to 1,707 s each on 16 vCPUs (AMD EPYC, Intel Xeon).", "rev-vdW-DF2 single point, with a search for lower electronic states, 5 runs (105 to 110 atoms): 23 to 63 s each on 16 vCPUs (AMD EPYC, Intel Xeon).", "optB88-vdW single point, with a search for lower electronic states, 5 runs (105 to 110 atoms): 31 to 119 s each on 16 vCPUs (AMD EPYC, Intel Xeon).", "HSE06-D3(BJ) single point, with a search for lower electronic states, 2 runs (108 to 110 atoms): 179 to 413 s each on 16 vCPUs (AMD EPYC, Intel Xeon).", "ωB97M-V single point, with a search for lower electronic states, 2 runs (108 to 110 atoms): 499 to 1,201 s each on 16 vCPUs (AMD EPYC, Intel Xeon).", "rev-vdW-DF2 single point of a molecule in the DFT code, with a search for lower electronic states, 3 runs (2 to 5 atoms): 10 to 26 s each on 8 vCPUs (AMD EPYC).", "optB88-vdW single point of a molecule in the DFT code, with a search for lower electronic states, 3 runs (2 to 5 atoms): 14 to 45 s each on 8 vCPUs (AMD EPYC, Intel Xeon).", "HSE06-D3(BJ) single point of a molecule in the DFT code, with a search for lower electronic states, 3 runs (2 to 5 atoms): 14 to 53 s each on 8 vCPUs (AMD EPYC, Intel Xeon).", "HSE06-D3(BJ) single point, with a search for lower electronic states (105 atoms): 20 s on one H200.", "rev-vdW-DF2 single points on 5 structures in the DFT code, with a search for lower electronic states, 3 runs (110 atoms): 145 to 689 s each on 16 vCPUs (AMD EPYC, Intel Xeon).", "optB88-vdW single points on 5 structures in the DFT code, with a search for lower electronic states, 3 runs (110 atoms): 162 to 251 s each on 16 vCPUs (AMD EPYC).", "HSE06-D3(BJ) single points on 5 structures in the DFT code, with a search for lower electronic states (110 atoms): 584 s on 16 vCPUs (AMD EPYC).", "ωB97M-V single point of a molecule in the DFT code, with a search for lower electronic states, 2 runs (2 to 5 atoms): 70 to 92 s each on 8 vCPUs (AMD EPYC, Intel Xeon).", "ωB97M-V single point, with a search for lower electronic states (105 atoms): 26 s on one H200.", "rev-vdW-DF2 single points on 3 structures in the DFT code, with a search for lower electronic states (110 atoms): 94 s on 16 vCPUs (AMD EPYC).", "optB88-vdW single points on 3 structures in the DFT code, with a search for lower electronic states (110 atoms): 94 s on 16 vCPUs (AMD EPYC).", "HSE06-D3(BJ) single points on 3 structures in the DFT code, with a search for lower electronic states (110 atoms): 31 s on one H200.", "ωB97M-V single points on 3 structures in the DFT code, with a search for lower electronic states (110 atoms): 63 s on one H200.", "r²SCAN+rVV10 search for saddles and their ends in the DFT code, with the learned potential PET-MAD choosing the steps, 2 runs (110 atoms): 1,066 to 1,387 s each on 32 vCPUs (AMD EPYC, Intel Xeon).", "HSE06-D3(BJ) single points on 5 structures in the DFT code, with a search for lower electronic states, 2 runs (110 atoms): 77 to 86 s each on one H100.", "ωB97M-V single points on 5 structures in the DFT code, with a search for lower electronic states (110 atoms): 115 s on one H100.", "HSE06-D3(BJ) single point, with a search for lower electronic states, 2 runs (110 atoms): 14 to 15 s each on one H100.", "r²SCAN+rVV10 force constants by finite differences in the DFT code, 10 runs (105 to 110 atoms): 134 to 1,596 s each on 16 vCPUs (AMD EPYC, Intel Xeon).", "r²SCAN+rVV10 force constants by finite differences in the DFT code, 2 runs (2 to 5 atoms): 79 to 104 s each on 8 vCPUs (AMD EPYC, Intel Xeon)."]}